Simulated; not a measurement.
{"material": "amorphous SiO₂/largely crystalline HfO₂ with an oxide layer of 75% Pb and 25% Sr", "family": "dipole layers between amorphous silica and largely crystalline hafnia", "design": {"dopant": "Pb", "codopant": "Sr", "share": 25}, "added_cations_1e14_per_cm2": {"Pb": 5.44, "Sr": 1.81}, "method": "Learned potentials made this structure. NEP89 quenched the two films, and PET-MAD relaxed them, and then, with every mass set to 25 u, melted the middle of the stack at 5000 K, held it at 3200 K for 4.5 ps, cooled it to 1400 K in 9 ps and then to 100 K, and relaxed it. r²SCAN at 500 eV (PAW, Γ point, dipole correction) then relaxed it for up to 12 steps, towards 0.12 eV/Å. Atoms tagged 0 stayed where the potentials put them, and those tagged 2 moved as one body. The undoped stacks' and crystalline oxides' values were calculated beforehand in the DFT code, with the same PAW files. A threshold shift is the vacuum step of a blank, which is the same stack with a layer of HfO₂, less this stack's.", "check_against_measurements": "This method missed its check: for six elements, differences between mean shifts were 0.32 V off, where 0.25 was allowed and predicting no change gives 0.44. That supports a large change's direction, and not its size. The other quantities are unchecked. No measured shift was compared for Pb. Measured with Sr alone, in other stacks: the most negative of five caps of unknown dose (Kirsch et al., Applied Physics Letters, 2008), whose shifts were 0.25 to 0.6 V in size (Sivasubramani et al., VLSI Symposium 2007).", "limits": "There is no silicon channel, gate metal or fixed charge, and the layer was put at the interface by hand. The potentials have no explicit long-range electrostatics. PET-MAD's energies favour large dipoles more than r²SCAN's do, so it probably exaggerates differences between layers. The slab's free faces can set its gap. The melt's height is fixed by an assumed volume for each oxide, which the added thickness mostly repeats.", "note": "This is one small glass. Its step scatters from glass to glass by 0.6 to 1.2 V, depending on the layer, so only the mean of many is a prediction. A state's shares are as the DFT code divides it among the atoms, and another division would give other shares.", "zero_of_the_shifts": "The blank only adds HfO₂ to HfO₂, which should shift nothing, yet its vacuum step lies 0.26 ± 0.05 V from that of the stack with no layer, for an unknown cause. So the zero of these shifts is unsure by about that much, and those from the blank were mostly more negative than the measured ones.", "threshold_shift_of_all_cells_V": {"mean": -1.01, "standard_error": 0.082, "cells": 128, "mean_from_the_stack_with_no_layer": -0.745}, "r2SCAN": {"vacuum_step_hafnia_less_silica_eV": -0.045, "slab_gap_eV": 3.627, "highest_filled_state_shares": {"O": 0.96, "Si": 0.0, "Hf": 0.04, "Sr": 0.0, "Pb": 0.0}, "lowest_empty_state_shares": {"O": 0.45, "Si": 0.05, "Hf": 0.01, "Sr": 0.01, "Pb": 0.49}, "threshold_shift_V": -1.784, "largest_force_left_eV_per_angstrom": 0.65, "dopants": {"Pb": {"effective_coordination_number": 3.55, "oxygen_bond_angstrom": 2.364, "share_of_its_oxygens_on_Si": 0.71, "share_of_its_oxygens_on_Hf": 0.47}, "Sr": {"effective_coordination_number": 4.4, "oxygen_bond_angstrom": 2.501, "share_of_its_oxygens_on_Si": 0.67, "share_of_its_oxygens_on_Hf": 0.33}}, "Si_O_Si_bridges": 40, "oxygens_on_one_Si": 16, "O_O_bonds": 0}, "structure_from_the_learned_potentials": {"cell_angstrom": [10.5, 10.5, 29.0], "elements": "O O Si O O Si O O O O Si Si O Si O O Si Si Si O Si O O O Si Si O O O O Si Si O O O O Si O O O O O Si O Si Si O Si O O O O Si O O O O O O O O Si O Si Si Si O O Si O O O O O Hf O O O O O O Hf Hf Hf Hf O Hf Hf O O O O O O O Hf O Hf O O O O O O Hf O Hf Hf O O Hf O Hf O O O O O Hf Hf Hf O O Hf O O O Hf O O O Hf Hf O O Hf O O O O Hf Hf O O Sr Pb Pb Sr O O O Pb O Pb O Pb Pb O O O", "tags": "1001110011011110011100101001010001101000000101000011000101100111111101012112212121111221111122222121122112221122212211111111222211122122121122221111111111111111", "positions_angstrom": [[8.489, 5.209, 13.614], [4.109, 6.675, 7.166], [1.584, 4.051, 7.69], [4.256, 7.128, 12.575], [6.664, 5.516, 11.057], [2.679, 4.591, 10.535], [2.352, 7.379, 5.413], [8.678, 5.124, 7.307], [3.092, 3.19, 11.267], [8.697, 3.504, 9.383], [1.629, 8.667, 6.134], [9.899, 5.318, 12.869], [9.866, 4.473, 11.443], [1.832, 8.525, 9.38], [2.349, 10.018, 9.581], [1.655, 8.47, 7.76], [7.398, 9.168, 8.223], [1.646, 5.717, 16.856], [0.312, 8.234, 11.937], [5.165, 1.809, 12.434], [3.836, 0.393, 5.991], [2.869, 3.189, 7.222], [0.322, 6.486, 16.345], [0.127, 3.354, 7.525], [10.28, 8.019, 16.214], [7.943, 5.652, 5.943], [7.91, 9.407, 5.123], [1.825, 8.114, 12.441], [6.96, 10.434, 7.302], [0.39, 8.405, 10.247], [5.672, 6.67, 7.586], [6.789, 10.482, 5.682], [5.194, 10.15, 5.441], [2.873, 7.556, 10.115], [9.309, 8.104, 14.887], [5.534, 3.272, 6.348], [2.948, 7.132, 11.727], [0.074, 8.82, 5.646], [6.182, 8.06, 8.282], [6.534, 6.389, 6.255], [7.602, 4.289, 5.07], [2.514, 9.981, 5.739], [3.943, 3.288, 5.992], [4.24, 1.093, 10.09], [9.007, 8.393, 5.848], [8.86, 9.322, 13.908], [3.984, 0.674, 7.597], [2.973, 6.073, 6.16], [8.116, 2.613, 6.973], [3.692, 1.853, 5.238], [10.059, 1.789, 10.865], [1.693, 4.493, 9.276], [9.042, 3.619, 7.821], [3.614, 4.779, 5.338], [7.008, 1.477, 5.037], [9.4, 8.263, 17.536], [8.846, 6.849, 5.296], [2.164, 5.627, 11.701], [6.762, 9.824, 16.189], [8.65, 8.45, 7.447], [5.913, 5.393, 8.554], [3.106, 0.841, 8.973], [1.854, 1.82, 8.922], [9.141, 3.098, 10.946], [4.5, 2.327, 11.097], [5.599, 4.874, 10.048], [9.967, 6.858, 12.157], [5.556, 3.27, 10.242], [7.038, 2.917, 5.807], [7.851, 9.368, 9.724], [1.665, 5.462, 6.912], [7.43, 9.163, 13.191], [0.398, 6.057, 23.956], [8.951, 0.245, 14.708], [5.407, 2.46, 18.444], [8.039, 7.798, 21.948], [5.318, 0.802, 22.143], [4.696, 4.123, 17.704], [8.083, 2.546, 23.902], [4.176, 0.766, 17.981], [0.393, 2.557, 23.961], [5.574, 9.586, 17.728], [2.791, 7.786, 19.67], [2.404, 10.21, 16.779], [4.498, 5.956, 17.139], [0.391, 9.559, 23.963], [6.791, 4.297, 23.529], [6.032, 7.219, 19.97], [0.855, 7.658, 19.694], [6.723, 2.548, 16.608], [7.014, 8.689, 19.14], [9.272, 1.027, 18.01], [8.039, 4.295, 21.944], [8.083, 9.543, 23.908], [5.318, 4.302, 22.139], [1.541, 7.808, 23.534], [0.068, 0.805, 22.145], [2.966, 0.762, 19.79], [2.788, 7.814, 21.947], [4.22, 2.274, 20.155], [9.198, 6.105, 20.309], [8.039, 0.794, 21.949], [5.318, 7.806, 22.141], [1.484, 1.695, 18.924], [8.246, 0.967, 19.798], [0.066, 7.807, 22.147], [4.203, 2.553, 22.428], [6.789, 7.798, 23.532], [2.513, 6.431, 18.043], [4.831, 7.68, 18.307], [1.539, 0.807, 23.537], [8.088, 6.042, 23.902], [9.454, 2.552, 22.431], [9.369, 2.532, 20.35], [5.642, 2.551, 23.956], [2.834, 9.559, 23.907], [6.934, 2.774, 19.694], [4.07, 9.323, 16.196], [8.279, 4.326, 19.802], [0.274, 2.552, 17.598], [7.931, 0.994, 16.502], [1.394, 1.394, 16.148], [6.728, 0.673, 18.406], [9.477, 7.951, 19.479], [2.789, 4.305, 21.943], [2.839, 6.057, 23.898], [2.836, 2.56, 23.905], [9.456, 6.051, 22.43], [1.33, 4.169, 17.061], [9.382, 2.55, 15.856], [4.188, 6.379, 20.347], [9.452, 9.554, 22.434], [6.788, 0.797, 23.534], [5.744, 6.265, 15.737], [5.645, 6.051, 23.953], [4.206, 6.054, 22.425], [6.809, 5.63, 19.185], [0.068, 4.302, 22.145], [0.581, 4.843, 13.832], [9.3, 3.987, 18.139], [1.544, 4.305, 23.532], [4.202, 9.555, 22.432], [5.641, 9.55, 23.96], [2.789, 0.811, 21.95], [8.395, 6.888, 10.146], [6.589, 4.265, 13.046], [0.157, 1.745, 14.267], [5.469, 8.225, 14.417], [10.005, 9.419, 12.665], [4.053, 9.452, 20.33], [2.889, 5.815, 15.742], [10.458, 0.757, 9.031], [1.016, 9.028, 16.007], [8.066, 4.518, 16.248], [7.904, 2.759, 11.927], [7.023, 0.467, 11.646], [2.72, 4.477, 13.971], [9.321, 9.755, 20.317], [2.268, 9.554, 18.606], [4.061, 5.32, 10.156]]}, "structure_after_r2SCAN": {"cell_angstrom": [10.5, 10.5, 29.0], "elements": "O O Si O O Si O O O O Si Si O Si O O Si Si Si O Si O O O Si Si O O O O Si Si O O O O Si O O O O O Si O Si Si O Si O O O O Si O O O O O O O O Si O Si Si Si O O Si O O O O O Hf O O O O O O Hf Hf Hf Hf O Hf Hf O O O O O O O Hf O Hf O O O O O O Hf O Hf Hf O O Hf O Hf O O O O O Hf Hf Hf O O Hf O O O Hf O O O Hf Hf O O Hf O O O O Hf Hf O O Sr Pb Pb Sr O O O Pb O Pb O Pb Pb O O O", "tags": "1001110011011110011100101001010001101000000101000011000101100111111101012112212121111221111122222121122112221122212211111111222211122122121122221111111111111111", "positions_angstrom": [[8.35, 5.691, 13.317], [4.109, 6.675, 7.166], [1.584, 4.051, 7.69], [4.322, 7.475, 12.343], [6.465, 5.574, 11.126], [2.619, 4.668, 10.59], [2.352, 7.379, 5.413], [8.678, 5.124, 7.307], [3.038, 3.284, 11.374], [8.711, 3.433, 9.381], [1.629, 8.667, 6.134], [9.886, 5.622, 12.779], [9.894, 4.744, 11.372], [1.853, 8.587, 9.356], [2.677, 9.923, 9.598], [1.655, 8.47, 7.76], [7.398, 9.168, 8.223], [1.596, 6.628, 16.626], [0.34, 8.542, 11.872], [5.117, 1.821, 12.455], [3.836, 0.393, 5.991], [2.869, 3.189, 7.222], [0.282, 7.431, 16.177], [0.127, 3.354, 7.525], [10.159, 8.906, 15.955], [7.943, 5.652, 5.943], [7.91, 9.407, 5.123], [1.848, 8.322, 12.38], [6.96, 10.434, 7.302], [0.425, 8.776, 10.212], [5.672, 6.67, 7.586], [6.789, 10.482, 5.682], [5.194, 10.15, 5.441], [2.726, 7.459, 10.052], [9.119, 8.705, 14.703], [5.534, 3.272, 6.348], [2.929, 7.25, 11.689], [0.074, 8.82, 5.646], [6.182, 8.06, 8.282], [6.534, 6.389, 6.255], [7.602, 4.289, 5.07], [2.514, 9.981, 5.739], [3.943, 3.288, 5.992], [4.205, 1.288, 10.058], [9.007, 8.393, 5.848], [8.738, 9.873, 13.662], [3.984, 0.674, 7.597], [2.973, 6.073, 6.16], [8.116, 2.613, 6.973], [3.692, 1.853, 5.238], [10.239, 2.068, 10.959], [1.657, 4.439, 9.306], [9.042, 3.619, 7.821], [3.614, 4.779, 5.338], [7.008, 1.477, 5.037], [9.26, 9.307, 17.22], [8.846, 6.849, 5.296], [2.211, 5.733, 11.761], [6.525, 10.63, 15.862], [8.65, 8.45, 7.447], [5.913, 5.393, 8.554], [3.123, 0.834, 8.964], [1.776, 1.667, 8.858], [9.247, 3.323, 10.947], [4.415, 2.427, 11.16], [5.525, 4.91, 10.029], [10.028, 7.163, 12.141], [5.551, 3.326, 10.358], [7.038, 2.917, 5.807], [7.767, 9.541, 9.715], [1.665, 5.462, 6.912], [7.345, 9.54, 12.887], [0.043, 7.066, 23.619], [8.698, 0.852, 14.335], [5.114, 3.263, 18.055], [7.683, 8.807, 21.61], [4.963, 1.812, 21.806], [4.305, 4.778, 17.129], [7.727, 3.555, 23.565], [3.884, 1.626, 17.622], [0.038, 3.566, 23.624], [5.344, 10.437, 17.399], [2.526, 8.737, 19.386], [2.21, 11.101, 16.458], [4.478, 6.741, 17.117], [0.036, 10.568, 23.626], [6.435, 5.306, 23.192], [5.899, 8.094, 19.704], [0.579, 8.484, 19.366], [6.516, 3.324, 16.228], [6.87, 9.484, 18.766], [9.002, 1.973, 17.719], [7.683, 5.304, 21.607], [7.727, 10.552, 23.571], [4.962, 5.311, 21.802], [1.185, 8.817, 23.197], [-0.288, 1.814, 21.808], [2.65, 1.717, 19.469], [2.433, 8.823, 21.61], [3.917, 3.218, 19.749], [8.586, 7.155, 19.896], [7.683, 1.803, 21.612], [4.962, 8.814, 21.804], [1.134, 2.623, 18.622], [7.96, 1.943, 19.476], [-0.29, 8.816, 21.81], [3.847, 3.562, 22.091], [6.434, 8.807, 23.195], [2.412, 7.243, 17.875], [4.621, 8.638, 18.101], [1.183, 1.816, 23.2], [7.732, 7.051, 23.565], [9.098, 3.561, 22.094], [9.035, 3.552, 20.009], [5.286, 3.56, 23.619], [2.478, 10.568, 23.57], [6.642, 3.713, 19.269], [3.833, 10.154, 15.9], [7.942, 5.248, 19.424], [-0.016, 3.446, 17.258], [7.738, 1.781, 16.151], [1.324, 2.382, 15.853], [6.461, 1.51, 18.112], [9.224, 8.955, 19.143], [2.434, 5.314, 21.606], [2.484, 7.066, 23.56], [2.481, 3.569, 23.568], [9.1, 7.06, 22.093], [1.199, 5.046, 16.692], [9.189, 3.233, 15.503], [3.984, 7.35, 20.036], [9.096, 10.563, 22.097], [6.432, 1.806, 23.197], [5.661, 7.127, 15.694], [5.29, 7.06, 23.616], [3.85, 7.063, 22.088], [6.286, 6.436, 18.655], [-0.288, 5.311, 21.808], [0.429, 4.986, 13.813], [9.068, 4.949, 17.79], [1.188, 5.314, 23.195], [3.846, 10.564, 22.095], [5.285, 10.559, 23.623], [2.433, 1.82, 21.613], [7.641, 7.631, 11.211], [6.552, 4.342, 13.006], [0.003, 2.37, 13.896], [5.13, 8.925, 14.203], [9.962, 9.755, 12.489], [3.707, 10.464, 20.012], [2.849, 6.655, 15.55], [10.336, 0.785, 9.217], [0.782, 9.997, 15.579], [7.799, 5.412, 15.895], [8.031, 2.987, 11.971], [6.979, 0.877, 11.355], [2.589, 4.548, 14.756], [9.03, 10.744, 19.983], [1.941, 10.461, 18.26], [3.987, 5.302, 10.056]]}, "run_times": ["melt and quench of 2 cells with the learned potential PET-MAD, 64 runs (160 atoms): 2,044 to 4,398 s each on 4 vCPUs (AMD EPYC, Intel Xeon).", "r²SCAN relaxation, 128 runs (160 atoms): 132 to 1,260 s each on 16 vCPUs (AMD EPYC, Intel Xeon).", "HSE06 single point, 4 runs (160 atoms): 402 to 963 s each on 16 vCPUs (AMD EPYC, Intel Xeon)."]}